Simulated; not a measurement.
{"formula": "BaGa2Al4", "space_group": "Cmmm", "property": "relaxed structure and formation energy", "method": {"name": "r²SCAN", "program": "dft", "known_error": "On alloys and other crystals with few anions or none in our tests, it missed measured formation enthalpies by 0.05 eV per atom and volumes by 1.5% on average. Its competing phases and elements may have used any of our builds. Put on one zero, their energies agreed within 0.13 meV per atom in nine of ten, but about one magnetic run in fifty ended in another state."}, "notes": ["A learned potential took the relaxation's first steps, and DFT finished it. No distortion of lower symmetry was looked for, except any that an order of spins or orbitals brings, so the crystal may be unstable against one.", "The hull is built from a list of measured and predicted phases of these elements, in the same method. Most of those were relaxed by a learned potential and then loosely by DFT, which in a few left the potential's cell as it was.", "The states at the Fermi level are averaged over about 0.1 eV.", "A label such as Al1 counts that element's sites, in the structure's order.", "The formation energy is relative to bcc Ba, α-Ga and fcc Al.", "Our list of phases has no other structure of this formula, so none was compared."], "structure": {"cell": {"a": 4.478, "b": 15.052, "c": 4.368}, "sites": [["Ba", "2a", 0, 0, 0], ["Ga", "4j", 0, 0.4029, 0.5], ["Al", "4i", 0, 0.3052, 0], ["Al", "4j", 0, 0.1912, 0.5]], "relaxed_in": "r²SCAN", "before_relaxation": {"source": "a calculated one from the Alexandria database", "space_group": "Cmmm", "cell": {"a": 4.597, "b": 14.984, "c": 4.365}, "sites": [["Ba", "2a", 0, 0, 0], ["Ga", "4j", 0, 0.4053, 0.5], ["Al", "4i", 0, 0.3041, 0], ["Al", "4j", 0, 0.1894, 0.5]]}}, "values": {"formation_energy_eV_per_atom": -0.255, "energy_above_hull_meV_per_atom": 58, "cohesive_energy_eV_per_atom": 3.41, "band_gap_eV": 0.0, "states_at_fermi_level_per_eV_per_atom": 0.3, "unenhanced_sommerfeld_coefficient_mJ_per_K2_per_mol_of_atoms": 0.71, "density_g_per_cm3": 4.34, "volume_Å3_per_atom": 21.03, "magnetic_order": "none", "dimensions_of_bonding": 3, "is_polar": false, "nearest_neighbours_Å": {"Ga–Al": 2.63, "Ba–Ga": 3.45}, "neighbours": {"Ba": "8 Ga at 3.45 Å and 8 Al (4 at 3.61 and 4 at 3.69 Å)", "Ga": "4 Al (2 at 2.63 and 2 at 2.65 Å), 1 Ga at 2.92 Å and 4 Ba at 3.45 Å [1 more Al at 3.19 Å]", "Al1": "2 Ga at 2.63 Å, 8 Al (2 at 2.78, 2 at 2.79 and 4 at 3.13 Å) and 2 Ba at 3.69 Å [distorted cuboctahedron]", "Al2": "2 Ga at 2.65 Å, 8 Al (2 at 2.78, 2 at 2.85 and 4 at 3.13 Å) and 2 Ba at 3.61 Å [1 more Ga at 3.19 Å]"}, "lowest_mixture_of_other_formulas": [{"formula": "BaGa2Al2", "space_group": "I4/mmm", "share_of_atoms": 0.714, "formation_energy_eV_per_atom": -0.438, "structure_is_from": "the Materials Project"}, {"formula": "Al", "share_of_atoms": 0.286}], "energy_above_that_mixture_meV_per_atom": 58}, "notes_on_the_results": {"notes": ["No moments survive from a start with parallel spins.", "Its electrons could fill whole bands, but these overlap the next by at least 1.72 eV."]}, "run_times": {"relaxation_and_ground_state": ["The learned potential PET-MAD, first guess at the structure, which DFT may not use (7 atoms): 12 s on 4 vCPUs (AMD EPYC).", "r²SCAN single point, 4 runs (7 atoms): from 6 s (224 k-points, light settings) to 12 s (576 k-points) on 4 vCPUs (AMD EPYC), summing to 37 s.", "r²SCAN relaxation, 2 runs (7 atoms): 11 s (280 k-points, 6 steps) and 14 s (576 k-points, 7 steps) on 16 vCPUs (AMD EPYC).", "r²SCAN single point with band energies (7 atoms, 336 k-points, bands at 261 k-points): 8 s on 16 vCPUs (AMD EPYC).", "Together these used 12 vCPU-minutes."]}}